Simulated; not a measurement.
{"material": "amorphous Ba₀.₉Lu₀.₁O₁.₀₅ on 4H-SiC", "family": "amorphous insulators on GaN and silicon carbide", "design": {"channel": "4H-SiC", "host": "Ba", "guest": "Lu", "share": 0.1, "nitrogen": 0}, "what": "one periodic stack of amorphous Ba₀.₉Lu₀.₁O₁.₀₅ and 4H-SiC(0001), with two interfaces", "formula": "Ba37Lu4C120H24O55Si120", "method": "Quenched from the melt with the learned potential PET-MAD, and partly relaxed in r²SCAN with the channel's inner planes held. The barriers use this stack's line-up, HSE06 edges for the channel, and dielectric-dependent PBE0 edges for the vibrating glass. The channel is two mirrored halves, whose backs are capped with hydrogen and face each other across a gap.", "check_against_measurements": {"summary": "Barriers for holes were compared with 18 photoemission values from three groups, mostly of simple oxides on GaN. A change of insulator within one group's values was 0.63 eV off, against 1.03 eV for predicting no change, but among the metal oxides alone it was hardly better than predicting no change. Barriers for electrons failed the same check (1.6 eV off, no better than no change), and oxynitrides, the interface's own dipole and the other properties are unchecked.", "properties": {"barrier for holes": {"bar": "missed, with an error in a change of 0.63 eV, where 0.5 was allowed and predicting no change gives 1.03", "least_change_taken_as_resolved": "0.65 eV"}}, "failed": {"barrier for electrons": "an error in a change of 1.63 eV, against a bar of 0.50 and 1.60 for predicting no change"}}, "known_limit": "Against 12 measured cases on GaN and SiC, ten of this method's conduction edges were within about 0.8 eV, as often high as low. MgO's was about 3 eV too low, and that of an oxide of Al and Ti 1.5 eV too high. So a change in the barrier for electrons between insulators was no better than predicting none.", "caveats": ["By our own rule, a cell is partly crystallised if its cations' strongest Bragg peak is over half a perfect crystal's. Glassy ones have 0.15 to 0.4 of it, and some lie between.", "The hybrid's gaps of these glasses can miss those of real films by about 2 eV either way. Silica's is 9.9 eV against a measured 8.9 (Afanas'ev and Stesmans, 2000), and MgO's barriers on GaN are 2.3 eV for holes and 0.1 for electrons, against a measured 1.2 and 2.8 (Supardan and colleagues, 2019)."], "quench_ps": 13.8, "partly_crystallised": false, "strongest_bragg_peak_of_the_cations": 0.294, "barriers_ev": {"electrons": -0.421, "holes": 0.972}, "r2scan_gap_at_one_k_point_ev": 1.316, "largest_force_left_ev_angstrom": 0.131, "structure_from_learned_potential": {"lattice_angstrom": [[9.228, 5.328, 0.0], [-9.228, 5.328, 0.0], [0.0, 0.0, 53.419]], "sites_fractional": [["Si", 0.0049, 0.5074, 0.5148], ["Si", 0.1665, 0.8345, 0.5147], ["Si", 0.9923, 0.0018, 0.5158], ["Si", 0.1649, 0.3345, 0.5034], ["Si", 0.3331, 0.6665, 0.5157], ["Si", 0.33, 0.1652, 0.5141], ["Si", 0.4953, 0.4911, 0.515], ["Si", 0.6645, 0.8345, 0.5156], ["Si", 0.4988, 0.0021, 0.5147], ["Si", 0.6657, 0.3338, 0.5138], ["Si", 0.8309, 0.6658, 0.5054], ["Si", 0.8316, 0.1686, 0.5139], ["C", 0.1689, 0.6693, 0.5019], ["C", 0.3306, 0.0001, 0.5017], ["C", 0.1611, 0.1637, 0.5013], ["C", 0.3347, 0.5012, 0.5013], ["C", 0.499, 0.8325, 0.5025], ["C", 0.4979, 0.3309, 0.5014], ["C", 0.6615, 0.6643, 0.5024], ["C", 0.8298, 1.0, 0.502], ["C", 0.6668, 0.1684, 0.5015], ["C", 0.8352, 0.5004, 0.501], ["C", 0.998, 0.8367, 0.5022], ["C", 0.998, 0.3369, 0.5012], ["Si", 0.168, 0.668, 0.4667], ["Si", 0.3338, 0.9999, 0.4666], ["Si", 0.1655, 0.1646, 0.4654], ["Si", 0.335, 0.5017, 0.4654], ["Si", 0.4997, 0.8339, 0.467], ["Si", 0.4996, 0.3322, 0.4664], ["Si", 0.6647, 0.6663, 0.4658], ["Si", 0.8318, 0.9997, 0.4666], ["Si", 0.6657, 0.1659, 0.4665], ["Si", 0.8339, 0.4994, 0.4654], ["Si", 0.0007, 0.835, 0.4658], ["Si", 0.9984, 0.334, 0.4653], ["C", 0.1667, 0.5, 0.4542], ["C", 0.3333, 0.8333, 0.4542], ["C", 0.1667, 1.0, 0.4542], ["C", 0.3333, 0.3333, 0.4542], ["C", 0.5, 0.6667, 0.4542], ["C", 0.5, 0.1667, 0.4542], ["C", 0.6667, 0.5, 0.4542], ["C", 0.8333, 0.8333, 0.4542], ["C", 0.6667, 1.0, 0.4542], ["C", 0.8333, 0.3333, 0.4542], ["C", 0.0, 0.6667, 0.4542], ["C", 0.0, 0.1667, 0.4542], ["Si", 0.1667, 0.5, 0.4187], ["Si", 0.3333, 0.8333, 0.4187], ["Si", 0.1667, 1.0, 0.4187], ["Si", 0.3333, 0.3333, 0.4187], ["Si", 0.5, 0.6667, 0.4187], ["Si", 0.5, 0.1667, 0.4187], ["Si", 0.6667, 0.5, 0.4187], ["Si", 0.8333, 0.8333, 0.4187], ["Si", 0.6667, 1.0, 0.4187], ["Si", 0.8333, 0.3333, 0.4187], ["Si", 0.0, 0.6667, 0.4187], ["Si", 0.0, 0.1667, 0.4187], ["C", 0.1667, 0.6667, 0.4069], ["C", 0.3333, 0.0, 0.4069], ["C", 0.1667, 0.1667, 0.4069], ["C", 0.3333, 0.5, 0.4069], ["C", 0.5, 0.8333, 0.4069], ["C", 0.5, 0.3333, 0.4069], ["C", 0.6667, 0.6667, 0.4069], ["C", 0.8333, 0.0, 0.4069], ["C", 0.6667, 0.1667, 0.4069], ["C", 0.8333, 0.5, 0.4069], ["C", 0.0, 0.8333, 0.4069], ["C", 0.0, 0.3333, 0.4069], ["Si", 0.1667, 0.6667, 0.3716], ["Si", 0.3333, 0.0, 0.3716], ["Si", 0.1667, 0.1667, 0.3716], ["Si", 0.3333, 0.5, 0.3716], ["Si", 0.5, 0.8333, 0.3716], ["Si", 0.5, 0.3333, 0.3716], ["Si", 0.6667, 0.6667, 0.3716], ["Si", 0.8333, 0.0, 0.3716], ["Si", 0.6667, 0.1667, 0.3716], ["Si", 0.8333, 0.5, 0.3716], ["Si", 0.0, 0.8333, 0.3716], ["Si", 0.0, 0.3333, 0.3716], ["C", 1.0, 0.5, 0.3599], ["C", 0.1667, 0.8333, 0.3599], ["C", 0.0, 0.0, 0.3599], ["C", 0.1667, 0.3333, 0.3599], ["C", 0.3333, 0.6667, 0.3599], ["C", 0.3333, 0.1667, 0.3599], ["C", 0.5, 0.5, 0.3599], ["C", 0.6667, 0.8333, 0.3599], ["C", 0.5, 1.0, 0.3599], ["C", 0.6667, 0.3333, 0.3599], ["C", 0.8333, 0.6667, 0.3599], ["C", 0.8333, 0.1667, 0.3599], ["Si", 1.0, 0.5, 0.3245], ["Si", 0.1667, 0.8333, 0.3245], ["Si", 0.0, 0.0, 0.3245], ["Si", 0.1667, 0.3333, 0.3245], ["Si", 0.3333, 0.6667, 0.3245], ["Si", 0.3333, 0.1667, 0.3245], ["Si", 0.5, 0.5, 0.3245], ["Si", 0.6667, 0.8333, 0.3245], ["Si", 0.5, 1.0, 0.3245], ["Si", 0.6667, 0.3333, 0.3245], ["Si", 0.8333, 0.6667, 0.3245], ["Si", 0.8333, 0.1667, 0.3245], ["C", 0.1667, 0.6667, 0.3127], ["C", 0.3333, 0.0, 0.3127], ["C", 0.1667, 0.1667, 0.3127], ["C", 0.3333, 0.5, 0.3127], ["C", 0.5, 0.8333, 0.3127], ["C", 0.5, 0.3333, 0.3127], ["C", 0.6667, 0.6667, 0.3127], ["C", 0.8333, 0.0, 0.3127], ["C", 0.6667, 0.1667, 0.3127], ["C", 0.8333, 0.5, 0.3127], ["C", 0.0, 0.8333, 0.3127], ["C", 0.0, 0.3333, 0.3127], ["H", 0.1667, 0.6667, 0.2926], ["H", 0.3333, 0.0, 0.2926], ["H", 0.1667, 0.1667, 0.2926], ["H", 0.3333, 0.5, 0.2926], ["H", 0.5, 0.8333, 0.2926], ["H", 0.5, 0.3333, 0.2926], ["H", 0.6667, 0.6667, 0.2926], ["H", 0.8333, 0.0, 0.2926], ["H", 0.6667, 0.1667, 0.2926], ["H", 0.8333, 0.5, 0.2926], ["H", 0.0, 0.8333, 0.2926], ["H", 0.0, 0.3333, 0.2926], ["Si", 0.9974, 0.4954, 0.9974], ["Si", 0.1698, 0.8368, 0.9972], ["Si", 0.9978, 0.997, 0.0088], ["Si", 0.1641, 0.3343, 0.9998], ["Si", 0.3339, 0.6684, 0.007], ["Si", 0.3352, 0.1656, 0.9987], ["Si", 0.5007, 0.503, 0.9981], ["Si", 0.666, 0.8299, 0.999], ["Si", 0.505, 0.0045, 0.9986], ["Si", 0.6647, 0.3355, 0.9988], ["Si", 0.8294, 0.6665, 0.9986], ["Si", 0.8416, 0.1645, 0.9993], ["C", 0.1648, 0.6671, 0.0104], ["C", 0.3347, 0.9997, 0.0109], ["C", 0.1665, 0.1663, 0.0117], ["C", 0.3337, 0.5003, 0.0118], ["C", 0.5019, 0.8356, 0.0117], ["C", 0.4973, 0.3345, 0.0112], ["C", 0.6648, 0.6654, 0.0118], ["C", 0.8298, 0.9952, 0.013], ["C", 0.6719, 0.169, 0.0107], ["C", 0.8342, 0.5016, 0.0106], ["C", 0.0017, 0.8308, 0.0114], ["C", 0.0006, 0.3344, 0.012], ["Si", 0.1654, 0.6667, 0.0471], ["Si", 0.3341, 0.0004, 0.0464], ["Si", 0.1676, 0.1675, 0.0477], ["Si", 0.3337, 0.4996, 0.0476], ["Si", 0.501, 0.8345, 0.0476], ["Si", 0.5002, 0.3337, 0.0465], ["Si", 0.6661, 0.6655, 0.0467], ["Si", 0.8317, 0.9992, 0.0482], ["Si", 0.6678, 0.168, 0.0463], ["Si", 0.8328, 0.4994, 0.0462], ["Si", 0.0004, 0.8317, 0.0476], ["Si", 0.9993, 0.334, 0.0469], ["C", 0.1667, 0.5, 0.0588], ["C", 0.3333, 0.8333, 0.0588], ["C", 0.1667, 1.0, 0.0588], ["C", 0.3333, 0.3333, 0.0588], ["C", 0.5, 0.6667, 0.0588], ["C", 0.5, 0.1667, 0.0588], ["C", 0.6667, 0.5, 0.0588], ["C", 0.8333, 0.8333, 0.0588], ["C", 0.6667, 1.0, 0.0588], ["C", 0.8333, 0.3333, 0.0588], ["C", 0.0, 0.6667, 0.0588], ["C", 0.0, 0.1667, 0.0588], ["Si", 0.1667, 0.5, 0.0943], ["Si", 0.3333, 0.8333, 0.0943], ["Si", 0.1667, 1.0, 0.0943], ["Si", 0.3333, 0.3333, 0.0943], ["Si", 0.5, 0.6667, 0.0943], ["Si", 0.5, 0.1667, 0.0943], ["Si", 0.6667, 0.5, 0.0943], ["Si", 0.8333, 0.8333, 0.0943], ["Si", 0.6667, 1.0, 0.0943], ["Si", 0.8333, 0.3333, 0.0943], ["Si", 0.0, 0.6667, 0.0943], ["Si", 0.0, 0.1667, 0.0943], ["C", 0.1667, 0.6667, 0.1061], ["C", 0.3333, 0.0, 0.1061], ["C", 0.1667, 0.1667, 0.1061], ["C", 0.3333, 0.5, 0.1061], ["C", 0.5, 0.8333, 0.1061], ["C", 0.5, 0.3333, 0.1061], ["C", 0.6667, 0.6667, 0.1061], ["C", 0.8333, 0.0, 0.1061], ["C", 0.6667, 0.1667, 0.1061], ["C", 0.8333, 0.5, 0.1061], ["C", 0.0, 0.8333, 0.1061], ["C", 0.0, 0.3333, 0.1061], ["Si", 0.1667, 0.6667, 0.1414], ["Si", 0.3333, 0.0, 0.1414], ["Si", 0.1667, 0.1667, 0.1414], ["Si", 0.3333, 0.5, 0.1414], ["Si", 0.5, 0.8333, 0.1414], ["Si", 0.5, 0.3333, 0.1414], ["Si", 0.6667, 0.6667, 0.1414], ["Si", 0.8333, 0.0, 0.1414], ["Si", 0.6667, 0.1667, 0.1414], ["Si", 0.8333, 0.5, 0.1414], ["Si", 0.0, 0.8333, 0.1414], ["Si", 0.0, 0.3333, 0.1414], ["C", 1.0, 0.5, 0.1531], ["C", 0.1667, 0.8333, 0.1531], ["C", 0.0, 0.0, 0.1531], ["C", 0.1667, 0.3333, 0.1531], ["C", 0.3333, 0.6667, 0.1531], ["C", 0.3333, 0.1667, 0.1531], ["C", 0.5, 0.5, 0.1531], ["C", 0.6667, 0.8333, 0.1531], ["C", 0.5, 1.0, 0.1531], ["C", 0.6667, 0.3333, 0.1531], ["C", 0.8333, 0.6667, 0.1531], ["C", 0.8333, 0.1667, 0.1531], ["Si", 1.0, 0.5, 0.1885], ["Si", 0.1667, 0.8333, 0.1885], ["Si", 0.0, 0.0, 0.1885], ["Si", 0.1667, 0.3333, 0.1885], ["Si", 0.3333, 0.6667, 0.1885], ["Si", 0.3333, 0.1667, 0.1885], ["Si", 0.5, 0.5, 0.1885], ["Si", 0.6667, 0.8333, 0.1885], ["Si", 0.5, 1.0, 0.1885], ["Si", 0.6667, 0.3333, 0.1885], ["Si", 0.8333, 0.6667, 0.1885], ["Si", 0.8333, 0.1667, 0.1885], ["C", 0.1667, 0.6667, 0.2003], ["C", 0.3333, 0.0, 0.2003], ["C", 0.1667, 0.1667, 0.2003], ["C", 0.3333, 0.5, 0.2003], ["C", 0.5, 0.8333, 0.2003], ["C", 0.5, 0.3333, 0.2003], ["C", 0.6667, 0.6667, 0.2003], ["C", 0.8333, 0.0, 0.2003], ["C", 0.6667, 0.1667, 0.2003], ["C", 0.8333, 0.5, 0.2003], ["C", 0.0, 0.8333, 0.2003], ["C", 0.0, 0.3333, 0.2003], ["H", 0.1667, 0.6667, 0.2204], ["H", 0.3333, 0.0, 0.2204], ["H", 0.1667, 0.1667, 0.2204], ["H", 0.3333, 0.5, 0.2204], ["H", 0.5, 0.8333, 0.2204], ["H", 0.5, 0.3333, 0.2204], ["H", 0.6667, 0.6667, 0.2204], ["H", 0.8333, 0.0, 0.2204], ["H", 0.6667, 0.1667, 0.2204], ["H", 0.8333, 0.5, 0.2204], ["H", 0.0, 0.8333, 0.2204], ["H", 0.0, 0.3333, 0.2204], ["O", 0.8092, 0.2008, 0.6643], ["O", 0.2824, 0.3065, 0.9226], ["O", 0.1486, 0.8291, 0.5444], ["Ba", 0.6384, 0.0336, 0.8216], ["O", 0.0525, 0.7969, 0.611], ["O", 0.5694, 0.533, 0.7945], ["O", 0.9737, 0.7605, 0.822], ["Ba", 0.6226, 0.9879, 0.6319], ["O", 0.309, 0.1692, 0.5436], ["Ba", 0.7086, 0.6901, 0.8295], ["O", 0.2888, 0.2889, 0.5997], ["O", 0.4172, 0.8614, 0.7909], ["Ba", 0.607, 0.2413, 0.6836], ["Ba", 0.843, 0.3671, 0.5784], ["O", 0.8766, 0.3946, 0.9037], ["O", 0.6593, 0.2446, 0.7837], ["O", 0.4901, 0.1779, 0.9162], ["O", 0.514, 0.004, 0.9687], ["O", 0.8764, 0.8631, 0.9198], ["Ba", 0.1813, 0.8601, 0.7869], ["O", 0.7717, 0.8647, 0.6007], ["O", 0.2592, 0.1342, 0.783], ["O", 0.8513, 0.1837, 0.5438], ["Ba", 0.7874, 0.6627, 0.6331], ["Ba", 0.3646, 0.9285, 0.9333], ["Ba", 0.8806, 0.4662, 0.8067], ["Lu", 0.6811, 0.7091, 0.9397], ["O", 0.3779, 0.751, 0.6226], ["O", 0.1718, 0.3323, 0.9703], ["O", 0.6642, 0.8338, 0.9695], ["O", 0.2366, 0.6187, 0.8869], ["Ba", 0.6015, 0.6641, 0.6949], ["Ba", 0.3812, 0.2952, 0.6431], ["O", 0.7872, 0.9321, 0.8056], ["O", 0.7229, 0.9471, 0.729], ["Lu", 0.4767, 0.332, 0.9418], ["Ba", 0.0471, 0.0486, 0.8212], ["Ba", 0.2675, 0.2098, 0.8792], ["Ba", 0.0292, 0.3476, 0.6373], ["Ba", 0.1684, 0.2957, 0.5614], ["O", 0.7624, 0.3181, 0.8425], ["Ba", 0.7519, 0.2278, 0.9407], ["O", 0.2831, 0.0431, 0.8426], ["O", 0.0086, 0.1322, 0.8644], ["Ba", 0.3282, 0.8333, 0.5756], ["O", 0.6881, 0.5063, 0.5964], ["O", 0.9874, 0.0065, 0.5461], ["O", 0.6514, 0.3394, 0.9688], ["Ba", 0.4898, 0.2405, 0.577], ["O", 0.3328, 0.65, 0.5456], ["O", 0.3257, 0.1605, 0.9686], ["O", 0.8696, 0.1467, 0.9705], ["O", 0.133, 0.5646, 0.8242], ["Ba", 0.0165, 0.3833, 0.8668], ["O", 0.7265, 0.6101, 0.7287], ["Ba", 0.5865, 0.3956, 0.7563], ["O", 0.8296, 0.6854, 0.969], ["Ba", 0.3741, 0.6276, 0.8085], ["Ba", 0.5667, 0.0301, 0.7529], ["O", 0.8487, 0.8227, 0.6782], ["O", 0.9516, 0.1979, 0.5962], ["O", 0.0045, 0.5077, 0.5446], ["O", 0.6336, 0.0801, 0.5912], ["O", 0.4656, 0.1665, 0.7273], ["Ba", 0.0485, 0.0414, 0.6159], ["Ba", 0.953, 0.7107, 0.7072], ["Ba", 0.9393, 0.6233, 0.9329], ["O", 0.4985, 0.0075, 0.5444], ["Ba", 0.2249, 0.127, 0.7376], ["Ba", 0.9057, 0.0749, 0.6908], ["Ba", 0.1697, 0.7771, 0.8531], ["Ba", 0.2602, 0.5146, 0.9372], ["O", 0.1165, 0.2072, 0.6571], ["O", 0.6062, 0.4755, 0.6683], ["O", 0.0535, 0.8706, 0.7438], ["Ba", 0.6542, 0.371, 0.8832], ["O", 0.1628, 0.8343, 0.967], ["O", 0.483, 0.4823, 0.5447], ["O", 0.002, 0.4929, 0.9674], ["O", 0.5584, 0.8054, 0.8532], ["Lu", 0.7727, 0.0204, 0.5729], ["Ba", 0.9112, 0.7467, 0.568], ["Ba", 0.7921, 0.8272, 0.7608], ["O", 0.6793, 0.3523, 0.5434], ["O", 0.4944, 0.5131, 0.9678], ["Ba", 0.782, 0.956, 0.8875], ["O", 0.5364, 0.7309, 0.9135], ["Ba", 0.2313, 0.8219, 0.6448], ["O", 0.4455, 0.4653, 0.8606], ["O", 0.4245, 0.0777, 0.6514], ["Ba", 0.0689, 0.0839, 0.9484], ["Lu", 0.4373, 0.6405, 0.8789], ["Ba", 0.4625, 0.2563, 0.8152], ["O", 0.6587, 0.5128, 0.923], ["O", 0.6728, 0.8309, 0.546], ["Ba", 0.5212, 0.6253, 0.5827]]}, "structure_after_r2scan": {"lattice_angstrom": [[9.228, 5.328, 0.0], [-9.228, 5.328, 0.0], [0.0, 0.0, 53.419]], "sites_fractional": [["Si", 0.0036, 0.5064, 0.5148], ["Si", 0.1716, 0.8345, 0.5145], ["Si", 0.9928, 0.9982, 0.5155], ["Si", 0.1643, 0.3331, 0.504], ["Si", 0.3311, 0.6628, 0.515], ["Si", 0.3293, 0.1653, 0.5137], ["Si", 0.4976, 0.4919, 0.5149], ["Si", 0.6631, 0.8331, 0.5153], ["Si", 0.499, 0.0046, 0.5143], ["Si", 0.667, 0.3336, 0.5137], ["Si", 0.8308, 0.6653, 0.5056], ["Si", 0.8329, 0.1663, 0.5136], ["C", 0.1683, 0.6674, 0.5017], ["C", 0.3312, 0.0011, 0.5013], ["C", 0.1603, 0.1627, 0.5012], ["C", 0.335, 0.4992, 0.5011], ["C", 0.4977, 0.8325, 0.5028], ["C", 0.4988, 0.3304, 0.5015], ["C", 0.6621, 0.6646, 0.5022], ["C", 0.8301, 0.9979, 0.5019], ["C", 0.6685, 0.1682, 0.5015], ["C", 0.8346, 0.5002, 0.5009], ["C", 0.0002, 0.8347, 0.5024], ["C", 0.998, 0.3364, 0.5012], ["Si", 0.1677, 0.6674, 0.4667], ["Si", 0.3339, 0.0001, 0.4665], ["Si", 0.1651, 0.1647, 0.4654], ["Si", 0.3347, 0.5007, 0.4654], ["Si", 0.4994, 0.834, 0.4671], ["Si", 0.4997, 0.332, 0.4665], ["Si", 0.665, 0.6661, 0.4658], ["Si", 0.8319, 0.9993, 0.4667], ["Si", 0.6661, 0.1659, 0.4665], ["Si", 0.8338, 0.4995, 0.4654], ["Si", 0.0006, 0.8341, 0.4659], ["Si", 0.9988, 0.3342, 0.4654], ["C", 0.1667, 0.5, 0.4542], ["C", 0.3333, 0.8333, 0.4542], ["C", 0.1667, 1.0, 0.4542], ["C", 0.3333, 0.3333, 0.4542], ["C", 0.5, 0.6667, 0.4542], ["C", 0.5, 0.1667, 0.4542], ["C", 0.6667, 0.5, 0.4542], ["C", 0.8333, 0.8333, 0.4542], ["C", 0.6667, 1.0, 0.4542], ["C", 0.8333, 0.3333, 0.4542], ["C", 0.0, 0.6667, 0.4542], ["C", 0.0, 0.1667, 0.4542], ["Si", 0.1667, 0.5, 0.4187], ["Si", 0.3333, 0.8333, 0.4187], ["Si", 0.1667, 1.0, 0.4187], ["Si", 0.3333, 0.3333, 0.4187], ["Si", 0.5, 0.6667, 0.4187], ["Si", 0.5, 0.1667, 0.4187], ["Si", 0.6667, 0.5, 0.4187], ["Si", 0.8333, 0.8333, 0.4187], ["Si", 0.6667, 1.0, 0.4187], ["Si", 0.8333, 0.3333, 0.4187], ["Si", 0.0, 0.6667, 0.4187], ["Si", 0.0, 0.1667, 0.4187], ["C", 0.1667, 0.6667, 0.4069], ["C", 0.3333, 0.0, 0.4069], ["C", 0.1667, 0.1667, 0.4069], ["C", 0.3333, 0.5, 0.4069], ["C", 0.5, 0.8333, 0.4069], ["C", 0.5, 0.3333, 0.4069], ["C", 0.6667, 0.6667, 0.4069], ["C", 0.8333, 0.0, 0.4069], ["C", 0.6667, 0.1667, 0.4069], ["C", 0.8333, 0.5, 0.4069], ["C", 0.0, 0.8333, 0.4069], ["C", 0.0, 0.3333, 0.4069], ["Si", 0.1667, 0.6667, 0.3716], ["Si", 0.3333, 0.0, 0.3716], ["Si", 0.1667, 0.1667, 0.3716], ["Si", 0.3333, 0.5, 0.3716], ["Si", 0.5, 0.8333, 0.3716], ["Si", 0.5, 0.3333, 0.3716], ["Si", 0.6667, 0.6667, 0.3716], ["Si", 0.8333, 0.0, 0.3716], ["Si", 0.6667, 0.1667, 0.3716], ["Si", 0.8333, 0.5, 0.3716], ["Si", 0.0, 0.8333, 0.3716], ["Si", 0.0, 0.3333, 0.3716], ["C", 1.0, 0.5, 0.3599], ["C", 0.1667, 0.8333, 0.3599], ["C", 0.0, 0.0, 0.3599], ["C", 0.1667, 0.3333, 0.3599], ["C", 0.3333, 0.6667, 0.3599], ["C", 0.3333, 0.1667, 0.3599], ["C", 0.5, 0.5, 0.3599], ["C", 0.6667, 0.8333, 0.3599], ["C", 0.5, 1.0, 0.3599], ["C", 0.6667, 0.3333, 0.3599], ["C", 0.8333, 0.6667, 0.3599], ["C", 0.8333, 0.1667, 0.3599], ["Si", 1.0, 0.5, 0.3245], ["Si", 0.1667, 0.8333, 0.3245], ["Si", 0.0, 0.0, 0.3245], ["Si", 0.1667, 0.3333, 0.3245], ["Si", 0.3333, 0.6667, 0.3245], ["Si", 0.3333, 0.1667, 0.3245], ["Si", 0.5, 0.5, 0.3245], ["Si", 0.6667, 0.8333, 0.3245], ["Si", 0.5, 1.0, 0.3245], ["Si", 0.6667, 0.3333, 0.3245], ["Si", 0.8333, 0.6667, 0.3245], ["Si", 0.8333, 0.1667, 0.3245], ["C", 0.1667, 0.6667, 0.3127], ["C", 0.3333, 0.0, 0.3127], ["C", 0.1667, 0.1667, 0.3127], ["C", 0.3333, 0.5, 0.3127], ["C", 0.5, 0.8333, 0.3127], ["C", 0.5, 0.3333, 0.3127], ["C", 0.6667, 0.6667, 0.3127], ["C", 0.8333, 0.0, 0.3127], ["C", 0.6667, 0.1667, 0.3127], ["C", 0.8333, 0.5, 0.3127], ["C", 0.0, 0.8333, 0.3127], ["C", 0.0, 0.3333, 0.3127], ["H", 0.1667, 0.6667, 0.2926], ["H", 0.3333, 0.0, 0.2926], ["H", 0.1667, 0.1667, 0.2926], ["H", 0.3333, 0.5, 0.2926], ["H", 0.5, 0.8333, 0.2926], ["H", 0.5, 0.3333, 0.2926], ["H", 0.6667, 0.6667, 0.2926], ["H", 0.8333, 0.0, 0.2926], ["H", 0.6667, 0.1667, 0.2926], ["H", 0.8333, 0.5, 0.2926], ["H", 0.0, 0.8333, 0.2926], ["H", 0.0, 0.3333, 0.2926], ["Si", 0.0047, 0.4986, 0.9987], ["Si", 0.1664, 0.8348, 0.9986], ["Si", 0.9985, 0.9978, 0.0081], ["Si", 0.1661, 0.337, 0.0], ["Si", 0.3345, 0.6688, 0.0073], ["Si", 0.3354, 0.1651, 0.9981], ["Si", 0.5029, 0.5045, 0.9981], ["Si", 0.6675, 0.8317, 0.9986], ["Si", 0.4985, 0.9986, 0.9985], ["Si", 0.6686, 0.334, 0.9973], ["Si", 0.831, 0.6675, 0.9982], ["Si", 0.8426, 0.1684, 0.9994], ["C", 0.167, 0.6691, 0.0118], ["C", 0.3333, 0.9999, 0.0111], ["C", 0.168, 0.1672, 0.0112], ["C", 0.3357, 0.5014, 0.012], ["C", 0.503, 0.8354, 0.0117], ["C", 0.5004, 0.3346, 0.0101], ["C", 0.6668, 0.667, 0.0115], ["C", 0.8315, 0.9978, 0.0125], ["C", 0.6693, 0.1663, 0.01], ["C", 0.8358, 0.5013, 0.01], ["C", 0.9996, 0.8311, 0.0119], ["C", 0.0019, 0.3348, 0.0126], ["Si", 0.1663, 0.6672, 0.0475], ["Si", 0.3338, 0.0005, 0.0464], ["Si", 0.1673, 0.167, 0.0475], ["Si", 0.3339, 0.5, 0.0477], ["Si", 0.5011, 0.834, 0.0475], ["Si", 0.5011, 0.3336, 0.046], ["Si", 0.6665, 0.6659, 0.0465], ["Si", 0.832, 0.9991, 0.0479], ["Si", 0.6672, 0.1676, 0.0459], ["Si", 0.8327, 0.4991, 0.0459], ["Si", 0.9996, 0.832, 0.0476], ["Si", 0.9995, 0.3337, 0.0471], ["C", 0.1667, 0.5, 0.0588], ["C", 0.3333, 0.8333, 0.0588], ["C", 0.1667, 1.0, 0.0588], ["C", 0.3333, 0.3333, 0.0588], ["C", 0.5, 0.6667, 0.0588], ["C", 0.5, 0.1667, 0.0588], ["C", 0.6667, 0.5, 0.0588], ["C", 0.8333, 0.8333, 0.0588], ["C", 0.6667, 1.0, 0.0588], ["C", 0.8333, 0.3333, 0.0588], ["C", 0.0, 0.6667, 0.0588], ["C", 0.0, 0.1667, 0.0588], ["Si", 0.1667, 0.5, 0.0943], ["Si", 0.3333, 0.8333, 0.0943], ["Si", 0.1667, 1.0, 0.0943], ["Si", 0.3333, 0.3333, 0.0943], ["Si", 0.5, 0.6667, 0.0943], ["Si", 0.5, 0.1667, 0.0943], ["Si", 0.6667, 0.5, 0.0943], ["Si", 0.8333, 0.8333, 0.0943], ["Si", 0.6667, 1.0, 0.0943], ["Si", 0.8333, 0.3333, 0.0943], ["Si", 0.0, 0.6667, 0.0943], ["Si", 0.0, 0.1667, 0.0943], ["C", 0.1667, 0.6667, 0.1061], ["C", 0.3333, 0.0, 0.1061], ["C", 0.1667, 0.1667, 0.1061], ["C", 0.3333, 0.5, 0.1061], ["C", 0.5, 0.8333, 0.1061], ["C", 0.5, 0.3333, 0.1061], ["C", 0.6667, 0.6667, 0.1061], ["C", 0.8333, 0.0, 0.1061], ["C", 0.6667, 0.1667, 0.1061], ["C", 0.8333, 0.5, 0.1061], ["C", 0.0, 0.8333, 0.1061], ["C", 0.0, 0.3333, 0.1061], ["Si", 0.1667, 0.6667, 0.1414], ["Si", 0.3333, 0.0, 0.1414], ["Si", 0.1667, 0.1667, 0.1414], ["Si", 0.3333, 0.5, 0.1414], ["Si", 0.5, 0.8333, 0.1414], ["Si", 0.5, 0.3333, 0.1414], ["Si", 0.6667, 0.6667, 0.1414], ["Si", 0.8333, 0.0, 0.1414], ["Si", 0.6667, 0.1667, 0.1414], ["Si", 0.8333, 0.5, 0.1414], ["Si", 0.0, 0.8333, 0.1414], ["Si", 0.0, 0.3333, 0.1414], ["C", 1.0, 0.5, 0.1531], ["C", 0.1667, 0.8333, 0.1531], ["C", 0.0, 0.0, 0.1531], ["C", 0.1667, 0.3333, 0.1531], ["C", 0.3333, 0.6667, 0.1531], ["C", 0.3333, 0.1667, 0.1531], ["C", 0.5, 0.5, 0.1531], ["C", 0.6667, 0.8333, 0.1531], ["C", 0.5, 1.0, 0.1531], ["C", 0.6667, 0.3333, 0.1531], ["C", 0.8333, 0.6667, 0.1531], ["C", 0.8333, 0.1667, 0.1531], ["Si", 1.0, 0.5, 0.1885], ["Si", 0.1667, 0.8333, 0.1885], ["Si", 0.0, 0.0, 0.1885], ["Si", 0.1667, 0.3333, 0.1885], ["Si", 0.3333, 0.6667, 0.1885], ["Si", 0.3333, 0.1667, 0.1885], ["Si", 0.5, 0.5, 0.1885], ["Si", 0.6667, 0.8333, 0.1885], ["Si", 0.5, 1.0, 0.1885], ["Si", 0.6667, 0.3333, 0.1885], ["Si", 0.8333, 0.6667, 0.1885], ["Si", 0.8333, 0.1667, 0.1885], ["C", 0.1667, 0.6667, 0.2003], ["C", 0.3333, 0.0, 0.2003], ["C", 0.1667, 0.1667, 0.2003], ["C", 0.3333, 0.5, 0.2003], ["C", 0.5, 0.8333, 0.2003], ["C", 0.5, 0.3333, 0.2003], ["C", 0.6667, 0.6667, 0.2003], ["C", 0.8333, 0.0, 0.2003], ["C", 0.6667, 0.1667, 0.2003], ["C", 0.8333, 0.5, 0.2003], ["C", 0.0, 0.8333, 0.2003], ["C", 0.0, 0.3333, 0.2003], ["H", 0.1667, 0.6667, 0.2204], ["H", 0.3333, 0.0, 0.2204], ["H", 0.1667, 0.1667, 0.2204], ["H", 0.3333, 0.5, 0.2204], ["H", 0.5, 0.8333, 0.2204], ["H", 0.5, 0.3333, 0.2204], ["H", 0.6667, 0.6667, 0.2204], ["H", 0.8333, 0.0, 0.2204], ["H", 0.6667, 0.1667, 0.2204], ["H", 0.8333, 0.5, 0.2204], ["H", 0.0, 0.8333, 0.2204], ["H", 0.0, 0.3333, 0.2204], ["O", 0.8705, 0.2006, 0.6632], ["O", 0.2971, 0.3306, 0.9223], ["O", 0.1681, 0.8331, 0.5444], ["Ba", 0.7073, 0.0688, 0.8172], ["O", 0.097, 0.7905, 0.6087], ["O", 0.6694, 0.5658, 0.7955], ["O", 0.0434, 0.8025, 0.8209], ["Ba", 0.6672, 0.9826, 0.6302], ["O", 0.3053, 0.1716, 0.5432], ["Ba", 0.7792, 0.7247, 0.8316], ["O", 0.3206, 0.3242, 0.599], ["O", 0.4927, 0.8845, 0.7896], ["Ba", 0.6631, 0.2382, 0.6812], ["Ba", 0.8405, 0.3358, 0.5787], ["O", 0.8517, 0.3219, 0.903], ["O", 0.7464, 0.2567, 0.7815], ["O", 0.4782, 0.1807, 0.9158], ["O", 0.4872, 0.9811, 0.9686], ["O", 0.8831, 0.8994, 0.9194], ["Ba", 0.2644, 0.8998, 0.7873], ["O", 0.8133, 0.8525, 0.5996], ["O", 0.3487, 0.1747, 0.7789], ["O", 0.8567, 0.1774, 0.5435], ["Ba", 0.8354, 0.6592, 0.6334], ["Ba", 0.3182, 0.9407, 0.9352], ["Ba", 0.9383, 0.5108, 0.8044], ["Lu", 0.7018, 0.7261, 0.9384], ["O", 0.4141, 0.7399, 0.622], ["O", 0.1813, 0.3433, 0.9706], ["O", 0.6682, 0.8396, 0.9688], ["O", 0.2537, 0.6241, 0.8862], ["Ba", 0.6721, 0.6628, 0.6978], ["Ba", 0.4436, 0.2994, 0.6391], ["O", 0.8423, 0.9439, 0.8045], ["O", 0.7743, 0.9131, 0.7262], ["Lu", 0.4851, 0.3424, 0.9416], ["Ba", 0.1045, 0.0768, 0.8191], ["Ba", 0.2809, 0.2251, 0.8793], ["Ba", 0.0962, 0.3429, 0.6336], ["Ba", 0.1945, 0.3286, 0.5606], ["O", 0.7951, 0.3702, 0.8409], ["Ba", 0.7023, 0.1467, 0.9393], ["O", 0.3396, 0.0871, 0.8435], ["O", 0.0244, 0.1472, 0.86], ["Ba", 0.3605, 0.8291, 0.575], ["O", 0.695, 0.4816, 0.6001], ["O", 0.9855, 0.9941, 0.5459], ["O", 0.665, 0.3334, 0.9667], ["Ba", 0.492, 0.23, 0.574], ["O", 0.3245, 0.6361, 0.5448], ["O", 0.3275, 0.1593, 0.9677], ["O", 0.8723, 0.1607, 0.9702], ["O", 0.192, 0.601, 0.8221], ["Ba", 0.0307, 0.3962, 0.8662], ["O", 0.7929, 0.5943, 0.7307], ["Ba", 0.633, 0.3738, 0.7576], ["O", 0.8309, 0.6833, 0.9684], ["Ba", 0.4376, 0.6515, 0.81], ["Ba", 0.645, 0.0288, 0.7501], ["O", 0.9213, 0.8008, 0.6798], ["O", 0.981, 0.1938, 0.5947], ["O", 0.9982, 0.5079, 0.5448], ["O", 0.6555, 0.0508, 0.589], ["O", 0.528, 0.1519, 0.7254], ["Ba", 0.0979, 0.0394, 0.6086], ["Ba", 0.0197, 0.6969, 0.7103], ["Ba", 0.916, 0.5642, 0.9367], ["O", 0.4968, 0.0212, 0.5438], ["Ba", 0.2892, 0.1197, 0.734], ["Ba", 0.9646, 0.059, 0.6866], ["Ba", 0.2438, 0.8103, 0.8512], ["Ba", 0.2904, 0.5434, 0.9396], ["O", 0.1635, 0.1789, 0.6525], ["O", 0.6508, 0.4675, 0.6677], ["O", 0.1218, 0.8683, 0.7458], ["Ba", 0.6602, 0.3618, 0.8833], ["O", 0.1482, 0.8262, 0.9688], ["O", 0.4894, 0.484, 0.5447], ["O", 0.0315, 0.5041, 0.9692], ["O", 0.5732, 0.8121, 0.8524], ["Lu", 0.8087, 0.0044, 0.5707], ["Ba", 0.9362, 0.7194, 0.5671], ["Ba", 0.8521, 0.8112, 0.7625], ["O", 0.6844, 0.3539, 0.5434], ["O", 0.4996, 0.5163, 0.9677], ["Ba", 0.7942, 0.9882, 0.8855], ["O", 0.5562, 0.7421, 0.9123], ["Ba", 0.2748, 0.8263, 0.6434], ["O", 0.4653, 0.4701, 0.8583], ["O", 0.4809, 0.076, 0.6472], ["Ba", 0.0713, 0.1113, 0.9477], ["Lu", 0.457, 0.6446, 0.8785], ["Ba", 0.526, 0.3037, 0.819], ["O", 0.6666, 0.5193, 0.9218], ["O", 0.6673, 0.8266, 0.5456], ["Ba", 0.5473, 0.6151, 0.5858]]}, "definitions": "The barrier for holes is the channel's valence edge less the insulator's, and that for electrons is the insulator's conduction edge less the channel's. By our own rule, the glass's valence edge passes over one filled level for every 20 anions, which in oxides usually puts it 0.2 to 0.7 eV under the highest, and with nitrogen can put it further. Its conduction edge passes over up to as many empty levels that are spread over fewer than ten atoms.", "run_times": ["r²SCAN and HSE06 on the channel's crystal (8 atoms): 8 s on 16 vCPUs (Intel Xeon).", "melt, quench and vibrations of the glass with PET-MAD, 6 runs (90 atoms): 1,309 to 1,604 s each on 4 vCPUs (AMD EPYC).", "r²SCAN relaxation of the glass in the DFT code, 6 runs (90 atoms): 301 to 1,963 s each on 16 vCPUs (AMD EPYC, Intel Xeon).", "levels of the glass in the DFT code, once with HSE06 and twice with dielectric-dependent PBE0, 6 runs (90 atoms): 269 to 871 s each on 16 vCPUs (AMD EPYC, Intel Xeon).", "melt and quench of the insulator on the channel with PET-MAD, 10 runs (264 atoms): 1,181 to 5,324 s each on 16 vCPUs (AMD EPYC).", "r²SCAN relaxation of the stack in the DFT code, 10 runs (360 atoms): 387 to 1,243 s each on 16 vCPUs (AMD EPYC, Intel Xeon)."]}